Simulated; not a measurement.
{"defect": "a vacancy of O", "place": "0.6 Å into the amorphous SiO₂ from interface 1, 4H-SiC(11-20) under nitrided SiO₂", "stack": "nitrided SiO₂ on 4H-SiC(11-20)", "series": ["the O vacancy in a stack of nitrided SiO₂ on 4H-SiC(11-20), by its depth at interface 1, 4H-SiC(11-20) under nitrided SiO₂"], "model": "The clean cell has 251 atoms and is 10.7 × 10.1 Å in the plane. It repeats 15 Å of 4H-SiC and 12 Å of amorphous SiO₂, with no vacuum. In the plane the 4H-SiC has r²SCAN's lattice constant (a = 3.078 Å). The film is one small, fully bonded network of about 2.3 g/cm³, which stands in for the glass. Each face has seven Si–O and one C–Si bonds to the film, with six threefold N atoms in place of C. The cell is one of 48 networks that were annealed by switching bonds under a model of springs, with four H atoms on chosen sorts of site. The learned potential PET-MAD relaxed the lowest, and r²SCAN chose among eight for a low energy, a clean gap, a small field in the channel and a usual density. The cell was aged until 47 anneals and pushes with PET-MAD proposed nothing that r²SCAN put 0.01 eV lower. r²SCAN then relaxed its atoms and its period. A real interface has many local structures, and this is only one.", "method": "Plane-wave PAW DFT in our DFT code, with waves that fade out about a cutoff of 510 eV and end at 561, the one k-point (¼, ¼, ¼) and 0.01 eV of Gaussian smearing. The meta-GGA r²SCAN and the screened hybrid HSE06 each relaxed all the atoms, at a fixed lattice. The learned potential PET-MAD, which knows no charge, relaxed 48 starts near this site and proposed 17 forms. Rough neutral single points, and then the relaxed states' orbitals, suggested which charges could be stable with the Fermi level between about -1.6 and 4.7 eV on HSE06's scale below. No charge past ±4 was tried, nor past ±2 in a cell that differs from the clean one only by an O atom or an added H. r²SCAN relaxed the likeliest forms, and some that were built by rule, with the charge +2, +1, 0, −1 or −2. In each charge that it held, it also relaxed any new form among the lowest two that another learned potential found from those forms and 32 or more distortions. That search had two rounds, whose starts and forms are counted together, repeats included. The second had more and other distortions, and handed up to twice as many forms to r²SCAN. HSE06 relaxed the lowest of them and further starts, with the charge +2, +1, 0, −1 or −2. Each charge's lowest state was then solved again, in every functional, with a free spin and a search for lower electronic states. A charge counts only if it stays at the defect. Its periodic images are removed by this study's own solution of Komsa and Pasquarello's model, with a Gaussian charge and a fitted dipole between layers of calculated permittivity, lined up at the far atoms. As a check, HSE06 relaxed each state again in a cell of twice the area, without that search. A layer's band edges are calculated apart, in the same functional on a k-mesh, and lined up by the potential at its inner atoms. They are the bulk material's, and lack a thin layer's confinement, though a monolayer's are those of the lone sheet. A crystal's have r²SCAN's shift from spin–orbit coupling, which nothing else has, and a glass's lie in the tails of its bands. No energy has vibrations or temperature.", "known_errors": "Against 10 measured levels of dangling bonds at Si and SiC under SiO₂, HSE06 was 0.58 eV off on average (28% of the gap). That failed our check, as it did no better between like cases than predicting no change. On Si its +1/0 levels were on average 0.31 eV too low (28%), and its 0/−1 levels 0.13 eV too high (12%). On SiC those of a C adatom over a second-layer C, which may not be the measured centre, were 2.01 eV too high (62%). On the hollow site, which was tried afterwards, its +1/0 level was 0.43 eV too low (13%), and its 0/−1 level 0.92 eV too high (28%). Against 46 measured levels of main-group defects in bulk crystals, placed in the middle of such stacks' channels, HSE06 gave a value for 43, and was 0.13 eV off on average (7% of the gap). That missed our marks, but beat predicting no change between like cases. Against 24 measured levels of transition metals placed likewise, HSE06 was 0.18 eV off on average (13% of the gap). That passed our check. Against 9 measured levels in insulators, which are less surely assigned, HSE06 gave a value for 7, and was 0.54 eV off on average (8% of the insulator's calculated gap), mostly too low. That missed our marks, but beat predicting no change between like cases. Against 36 measured valence offsets at insulators, HSE06 was 0.73 eV off on average (36% of their size), mostly too low. That missed our marks, but beat predicting no change between like cases. HSE06's isotropic hyperfine couplings were a median of 22% from 9 measured ones. That missed our marks, but beat predicting no change between like cases. A 4×4 k-mesh moved r²SCAN's formation energies of seven defects by up to 0.03 eV (about 1%) in a stack on Si that is 12 Å wide, and a Si vacancy's by 0.18 eV (about 5%) in one of 11 Å. The search for forms had one round unless the method says two, and it can miss a lower one, above all in a glass. After one round, a harder search put some charge over 0.1 eV lower in r²SCAN in 18 of 70 random defects, by 0.55 eV on average (19% of those formation energies) and up to 1.3. After two, a third round did so in 8 of 50 others, by 0.47 eV on average (23% of those formation energies) and up to 1.0. A state with fewer than two unpaired electrons had our DFT code's light search for lower electronic states, and its standard one lowered none of 180 such states. In 139 defects, VASP's r²SCAN levels on the same structures differed by 0.02 eV on average (0.8% of the first layer's HSE06 gap).", "notes": ["In HSE06's charge −2 a neighbouring N has moved into the vacant site and left its own, which makes another defect. So a level between such a charge and another joins two different defects.", "The defect may have further levels in its own layer's wider gap, since a charge whose orbital lies in the bands of 4H-SiC can't be kept on it here.", "At a level outside the gap of 4H-SiC, one of the two charges would in time give its carrier to those bands. It stays at the defect here, since this thin cell's gap is wider or its own atoms hold it."], "conventions": "Edges, levels and orbitals count from each functional's own valence edge of 4H-SiC, where that layer comes nearest to the defect. A formation energy has the Fermi level there, and exchanges atoms with O₂ molecules. Atoms keep their numbers in the clean stack. The near atoms' places count from the defect's centre, with z across the layers. Each is at its periodic image nearest that, so a bond may cross the cell's edge. An IAO charge is an atom's charge in our DFT code's intrinsic atomic orbitals. A distortion includes any shift of whole layers against each other, which so small a cell can exaggerate.", "the_site_in_the_clean_stack_in_HSE06": {"atoms": [{"atom": "O246", "bonds_angstrom": ["Si 1.645", "Si 1.650"], "bond_angles_degrees": [125.9], "iao_charge": -0.9}], "distances_between_its_neighbours_angstrom": [2.94]}, "band_edges_eV": {"HSE06": {"4H-SiC": {"valence": 0.0, "conduction": 3.13}, "amorphous SiO₂": {"valence": -2.54, "conduction": 4.93}}, "HISS": {"4H-SiC": {"valence": 0.0, "conduction": 3.67}, "amorphous SiO₂": {"valence": -2.92, "conduction": 5.62}}, "TASK": {"4H-SiC": {"valence": 0.0, "conduction": 2.96}, "amorphous SiO₂": {"valence": -2.37, "conduction": 6.13}}, "r²SCAN": {"4H-SiC": {"valence": 0.0, "conduction": 2.6}, "amorphous SiO₂": {"valence": -2.12, "conduction": 4.24}}, "G₀W₀ from HSE06, in the bulk crystal, on HSE06's scale, with no like correction to the defect's levels": {"known_error": "G₀W₀'s edges aren't shown to be better than the hybrids'. It has no vertex terms or vibrations, its gap of Si is 1.41 eV, or 26% over the 1.12 measured at room temperature, and a start from r²SCAN made seven crystals' gaps 6 to 15% narrower.", "4H-SiC": {"valence": -0.68, "conduction": 3.01}}}, "lowest held charges as the Fermi level rises through the gap of 4H-SiC": {"HSE06": ["+2", "0"], "HISS": ["+2", "0"], "TASK": ["0"], "r²SCAN": ["0"]}, "charge_transition_levels": [{"charges": "+2/+1", "eV": {"HSE06": 0.33, "HISS": 0.6, "TASK": -0.08, "r²SCAN": -0.13}, "against 4H-SiC": {"in the gap": ["HSE06", "HISS"], "under the valence edge": ["TASK", "r²SCAN"]}, "in_HSE06": {"both_charges_can_be_the_lowest": false, "mass_weighted_distortion_angstrom_root_u": 3.9, "from the edges of 4H-SiC, eV": {"over_valence": 0.33, "under_conduction": 2.8}, "from the edges of amorphous SiO₂, eV": {"over_valence": 2.87, "under_conduction": 4.6}, "at the fixed atoms of charge +2": {"vertical_level_eV": 1.67, "relaxation_energy_eV": 1.34}, "eV in a cell of twice the area": 0.31}}, {"charges": "+2/0", "eV": {"HSE06": 0.24, "HISS": 0.51, "TASK": -0.16, "r²SCAN": -0.14}, "against 4H-SiC": {"in the gap": ["HSE06", "HISS"], "under the valence edge": ["TASK", "r²SCAN"]}, "in_HSE06": {"both_charges_can_be_the_lowest": true, "mass_weighted_distortion_angstrom_root_u": 6.8, "note": "The two charges differ in their bonds, so the distortion and any relaxation energy include that rebonding, which may have a barrier.", "from the edges of 4H-SiC, eV": {"over_valence": 0.24, "under_conduction": 2.89}, "from the edges of amorphous SiO₂, eV": {"over_valence": 2.78, "under_conduction": 4.69}, "eV in a cell of twice the area": 0.23}}, {"charges": "+1/0", "eV": {"HSE06": 0.15, "HISS": 0.42, "TASK": -0.24, "r²SCAN": -0.14}, "against 4H-SiC": {"in the gap": ["HSE06", "HISS"], "under the valence edge": ["TASK", "r²SCAN"]}, "in_HSE06": {"both_charges_can_be_the_lowest": false, "mass_weighted_distortion_angstrom_root_u": 3.0, "note": "The two charges differ in their bonds, so the distortion and any relaxation energy include that rebonding, which may have a barrier.", "from the edges of 4H-SiC, eV": {"over_valence": 0.15, "under_conduction": 2.98}, "from the edges of amorphous SiO₂, eV": {"over_valence": 2.69, "under_conduction": 4.78}, "at the fixed atoms of charge +1": {"vertical_level_eV": 1.46, "relaxation_energy_eV": 1.31}, "eV in a cell of twice the area": 0.14}}, {"charges": "0/−1", "eV": {"HSE06": 4.8, "HISS": 5.2, "TASK": 4.81, "r²SCAN": 4.24}, "against 4H-SiC": {"over the conduction edge": ["HSE06", "HISS", "TASK", "r²SCAN"]}, "in_HSE06": {"both_charges_can_be_the_lowest": false, "mass_weighted_distortion_angstrom_root_u": 6.7, "note": "The two charges differ in their bonds, so the distortion and any relaxation energy include that rebonding, which may have a barrier.", "from the edges of 4H-SiC, eV": {"over_valence": 4.8, "under_conduction": -1.66}, "from the edges of amorphous SiO₂, eV": {"over_valence": 7.33, "under_conduction": 0.14}, "at the fixed atoms of charge −1": {"vertical_level_eV": 1.77, "relaxation_energy_eV": 3.02}, "eV in a cell of twice the area": 4.8}}, {"charges": "0/−2", "eV": {"HSE06": 4.08, "HISS": 4.58, "TASK": 3.83, "r²SCAN": 3.62}, "against 4H-SiC": {"over the conduction edge": ["HSE06", "HISS", "TASK", "r²SCAN"]}, "in_HSE06": {"both_charges_can_be_the_lowest": true, "mass_weighted_distortion_angstrom_root_u": 10.0, "note": "The two charges differ in their bonds, so the distortion and any relaxation energy include that rebonding, which may have a barrier.", "from the edges of 4H-SiC, eV": {"over_valence": 4.08, "under_conduction": -0.94}, "from the edges of amorphous SiO₂, eV": {"over_valence": 6.62, "under_conduction": 0.86}, "eV in a cell of twice the area": 4.07}}, {"charges": "−1/−2", "eV": {"HSE06": 3.36, "HISS": 3.95, "TASK": 2.85, "r²SCAN": 3.0}, "against 4H-SiC": {"over the conduction edge": ["HSE06", "HISS", "r²SCAN"], "in the gap": ["TASK"]}, "in_HSE06": {"both_charges_can_be_the_lowest": false, "mass_weighted_distortion_angstrom_root_u": 11.5, "note": "The two charges differ in their bonds, so the distortion and any relaxation energy include that rebonding, which may have a barrier.", "from the edges of 4H-SiC, eV": {"over_valence": 3.36, "under_conduction": -0.23}, "from the edges of amorphous SiO₂, eV": {"over_valence": 5.9, "under_conduction": 1.57}, "at the fixed atoms of charge −2": {"vertical_level_eV": 2.54, "relaxation_energy_eV": 0.82}, "eV in a cell of twice the area": 3.34}}], "U = E(q+1) + E(q−1) − 2E(q), in eV, by q": {"+1": {"HSE06": -0.18, "HISS": -0.18, "TASK": -0.16, "r²SCAN": -0.01}, "0": {"HSE06": 4.64, "HISS": 4.78, "TASK": 5.05, "r²SCAN": 4.38}, "−1": {"HSE06": -1.44, "HISS": -1.25, "TASK": -1.95, "r²SCAN": -1.24}}, "charge_states": [{"charge": "+2", "formation_energy_eV": {"HSE06": 5.34, "HISS": 5.21, "r²SCAN": 6.3}, "in_HSE06": {"net_spin_moment_mu_B": 0, "atoms": [{"atom": "Si159", "bonds_angstrom": {"N160": 1.688, "N152": 1.688, "C140": 1.791}, "bond_angles_degrees": [111.8, 116.0, 125.6], "iao_charge": 1.37, "iao_charge_in_the_clean_stack": 1.49}, {"atom": "Si174", "bonds_angstrom": {"O194": 1.564, "O214": 1.582, "C158": 1.807}, "bond_angles_degrees": [117.4, 120.2, 122.4], "iao_charge": 1.65, "iao_charge_in_the_clean_stack": 1.66}], "distances_across_the_defect_angstrom": {"Si159–Si174": 3.81}, "largest_move_of_a_host_atom_angstrom": {"within 5 Å": 0.63, "beyond": 0.07}, "localised_orbitals": [{"eV": 1.39, "spin": "both", "filling": 0.0, "share_on_the_near_atoms": 0.82, "largest_shares": {"Si159": 0.38, "Si174": 0.11, "C140": 0.09, "N152": 0.07}}, {"eV": 2.41, "spin": "both", "filling": 0.0, "share_on_the_near_atoms": 0.62, "largest_shares": {"Si174": 0.25, "Si159": 0.07, "C158": 0.06, "O194": 0.05}}, {"eV": 2.87, "spin": "both", "filling": 0.0, "share_on_the_near_atoms": 0.47, "largest_shares": {"Si174": 0.13, "Si159": 0.08, "C158": 0.04, "O194": 0.04}}], "included_correction_for_periodic_images_eV": 0.34, "near_atoms_angstrom": {"Si159": [-0.85, 0.87, -1.61], "Si174": [0.47, -2.21, 0.2], "O194": [-0.06, -2.1, 1.67], "C140": [0.28, 0.05, -2.73], "N152": [-2.32, 0.04, -1.48], "C158": [-0.64, -2.47, -1.21], "O214": [2.03, -2.08, -0.02], "N160": [-0.66, 2.54, -1.46], "O230": [1.41, 2.75, 0.32], "Si151": [-2.42, -1.74, -1.27], "Si139": [0.22, -1.84, -2.8], "N146": [3.03, -0.02, -1.48], "O224": [-1.89, 2.2, 1.84], "O234": [0.41, 2.02, 2.79], "Si133": [2.05, 0.69, -2.77], "Si147": [0.98, 3.23, -1.19], "Si145": [2.96, -1.75, -1.39]}}, "change of HSE06's formation energy in a cell of twice the area, eV": 0.04}, {"charge": "+1", "formation_energy_eV": {"HSE06": 5.67, "HISS": 5.81, "r²SCAN": 6.17}, "in_HSE06": {"net_spin_moment_mu_B": 1, "atoms": [{"atom": "Si159", "bonds_angstrom": {"N152": 1.729, "N160": 1.742, "C140": 1.85}, "bond_angles_degrees": [107.9, 109.0, 117.8], "iao_charge": 1.12, "iao_charge_in_the_clean_stack": 1.49}, {"atom": "Si174", "bonds_angstrom": {"O194": 1.59, "O214": 1.612, "C158": 1.836}, "bond_angles_degrees": [113.0, 114.7, 120.3], "iao_charge": 1.45, "iao_charge_in_the_clean_stack": 1.66}], "distances_across_the_defect_angstrom": {"Si159–Si174": 3.09}, "largest_move_of_a_host_atom_angstrom": {"within 5 Å": 0.19, "beyond": 0.14}, "hirshfeld_spins": {"Si159": 0.3, "Si174": 0.24, "C140": 0.09, "C158": 0.05}, "hyperfine_couplings_MHz": [{"atom": "Si159", "isotope": "Si-29", "isotropic": -133.7, "principal_values": [-195.3, -104.4, -101.4]}, {"atom": "Si174", "isotope": "Si-29", "isotropic": -94.2, "principal_values": [-137.2, -73.0, -72.3]}, {"atom": "C140", "isotope": "C-13", "isotropic": 31.6, "principal_values": [20.6, 20.7, 53.4]}, {"atom": "C158", "isotope": "C-13", "isotropic": 23.3, "principal_values": [16.7, 17.0, 36.3]}], "localised_orbitals": [{"eV": 1.13, "spin": "down", "filling": 0.0, "share_on_the_near_atoms": 0.86, "largest_shares": {"Si159": 0.29, "Si174": 0.23, "C140": 0.09, "C158": 0.06}}, {"eV": 2.96, "spin": "up", "filling": 0.0, "share_on_the_near_atoms": 0.74, "largest_shares": {"Si159": 0.24, "Si174": 0.23, "N160": 0.05, "O214": 0.05}}], "included_correction_for_periodic_images_eV": 0.1, "near_atoms_angstrom": {"Si159": [-0.74, 0.72, -1.4], "Si174": [0.35, -1.74, 0.12], "O194": [-0.14, -1.86, 1.63], "N152": [-2.31, 0.01, -1.49], "O214": [1.94, -1.94, -0.04], "C140": [0.28, 0.03, -2.79], "C158": [-0.65, -2.46, -1.24], "N160": [-0.63, 2.46, -1.42], "O230": [1.44, 2.75, 0.33], "Si151": [-2.42, -1.75, -1.3], "Si139": [0.22, -1.85, -2.82], "N146": [3.04, -0.01, -1.52], "O224": [-1.89, 2.22, 1.85], "O234": [0.41, 2.06, 2.81], "Si133": [2.04, 0.67, -2.79], "Si147": [0.97, 3.2, -1.19], "Si145": [2.93, -1.74, -1.38]}}, "change of HSE06's formation energy in a cell of twice the area, eV": 0.01, "higher_forms_without_the_electronic_search": {"r²SCAN": [{"eV_higher": 0.96, "net_spin_moment_mu_B": 1}]}}, {"charge": "0", "formation_energy_eV": {"HSE06": 5.83, "HISS": 6.23, "r²SCAN": 6.03}, "in_HSE06": {"net_spin_moment_mu_B": 0, "atoms": [{"atom": "Si159", "bonds_angstrom": {"N152": 1.776, "N160": 1.81, "C140": 1.887, "Si174": 2.551}, "bond_angles_degrees": [90.6, 97.2, 103.8, 104.6, 111.0, 143.4], "iao_charge": 0.96, "iao_charge_in_the_clean_stack": 1.49}, {"atom": "Si174", "bonds_angstrom": {"O194": 1.631, "O214": 1.661, "C158": 1.892, "Si159": 2.551}, "bond_angles_degrees": [85.1, 106.2, 106.2, 114.3, 120.6, 121.8], "iao_charge": 1.25, "iao_charge_in_the_clean_stack": 1.66}], "distances_across_the_defect_angstrom": {"Si159–Si174": 2.55}, "new_bonds_angstrom": {"Si159–Si174": 2.55}, "largest_move_of_a_host_atom_angstrom": {"within 5 Å": 0.39, "beyond": 0.2}, "included_correction_for_periodic_images_eV": 0.0, "near_atoms_angstrom": {"Si174": [0.26, -1.39, 0.04], "Si159": [-0.65, 0.6, -1.27], "O194": [-0.18, -1.67, 1.58], "O214": [1.86, -1.81, -0.07], "N152": [-2.3, -0.01, -1.49], "C158": [-0.65, -2.44, -1.24], "C140": [0.27, 0.03, -2.82], "N160": [-0.6, 2.41, -1.39], "O230": [1.47, 2.76, 0.34], "Si151": [-2.41, -1.76, -1.32], "Si139": [0.21, -1.85, -2.82], "N146": [3.05, 0.0, -1.55], "O224": [-1.9, 2.24, 1.87], "Si133": [2.03, 0.67, -2.81], "O234": [0.41, 2.09, 2.82], "Si147": [0.97, 3.19, -1.19], "Si145": [2.89, -1.73, -1.36]}}, "change of HSE06's formation energy in a cell of twice the area, eV": 0.0, "higher_forms_without_the_electronic_search": {"r²SCAN": [{"eV_higher": 2.2, "net_spin_moment_mu_B": 0, "new_bonds_angstrom": {"N152–Si174": 1.67}, "broken_bonds_angstrom": {"Si141–N152": 4.38, "Si151–N152": 3.32}}, {"eV_higher": 2.36, "net_spin_moment_mu_B": 0, "new_bonds_angstrom": {"Si141–Si159": 2.51, "N152–Si174": 1.81}, "broken_bonds_angstrom": {"Si141–N152": 3.47}}]}}, {"charge": "−1", "formation_energy_eV": {"HSE06": 10.62, "HISS": 11.43, "r²SCAN": 10.27}, "in_HSE06": {"net_spin_moment_mu_B": 1, "atoms": [{"atom": "Si159", "bonds_angstrom": {"N152": 1.877, "N160": 1.89, "C140": 2.039}, "bond_angles_degrees": [95.2, 97.9, 107.8], "iao_charge": 0.48, "iao_charge_in_the_clean_stack": 1.49}, {"atom": "Si174", "bonds_angstrom": {"O194": 1.642, "O214": 1.649, "C158": 1.886}, "bond_angles_degrees": [112.1, 114.8, 119.3], "iao_charge": 1.19, "iao_charge_in_the_clean_stack": 1.66}], "distances_across_the_defect_angstrom": {"Si159–Si174": 3.61}, "largest_move_of_a_host_atom_angstrom": {"within 5 Å": 0.89, "beyond": 0.12}, "hirshfeld_spins": {"Si174": 0.52}, "hyperfine_couplings_MHz": [{"atom": "Si174", "isotope": "Si-29", "isotropic": -753.7, "principal_values": [-868.9, -696.6, -695.8]}, {"atom": "C158", "isotope": "C-13", "isotropic": 94.5, "principal_values": [86.9, 87.8, 108.8]}, {"atom": "O214", "isotope": "O-17", "isotropic": -55.2, "principal_values": [-71.0, -47.7, -46.8]}, {"atom": "O194", "isotope": "O-17", "isotropic": -46.0, "principal_values": [-68.1, -35.6, -34.4]}], "localised_orbitals": [{"eV": 1.78, "spin": "up", "filling": 1.0, "share_on_the_near_atoms": 0.79, "largest_shares": {"Si174": 0.44, "C158": 0.08, "O194": 0.08}}, {"eV": 2.16, "spin": "down", "filling": 1.0, "share_on_the_near_atoms": 0.88, "largest_shares": {"Si159": 0.53, "C140": 0.1}}, {"eV": 2.19, "spin": "up", "filling": 1.0, "share_on_the_near_atoms": 0.87, "largest_shares": {"Si159": 0.49, "C140": 0.09}}], "included_correction_for_periodic_images_eV": 0.05, "near_atoms_angstrom": {"Si159": [-0.65, 0.67, -1.07], "O194": [-0.08, -1.84, 1.67], "Si174": [0.47, -2.49, 0.27], "N152": [-2.34, -0.01, -1.49], "C140": [0.24, 0.04, -2.8], "C158": [-0.65, -2.5, -1.25], "O214": [2.04, -2.09, -0.03], "N160": [-0.65, 2.52, -1.45], "O230": [1.45, 2.83, 0.32], "Si151": [-2.39, -1.73, -1.29], "Si139": [0.2, -1.82, -2.79], "N146": [3.03, -0.04, -1.53], "Si133": [1.98, 0.64, -2.78], "O224": [-1.92, 2.22, 1.87], "O234": [0.41, 2.06, 2.81], "Si147": [0.92, 3.2, -1.22], "Si145": [2.91, -1.78, -1.37]}}, "change of HSE06's formation energy in a cell of twice the area, eV": 0.01, "higher_forms_without_the_electronic_search": {"HSE06": [{"eV_higher": 0.23, "net_spin_moment_mu_B": 1, "new_bonds_angstrom": {"N152–Si174": 1.66}, "broken_bonds_angstrom": {"Si141–N152": 3.96, "Si151–N152": 3.11}}], "r²SCAN": [{"eV_higher": 0.22, "net_spin_moment_mu_B": 1, "new_bonds_angstrom": {"N152–Si174": 1.66}, "broken_bonds_angstrom": {"Si141–N152": 4.0, "Si151–N152": 3.15}}]}}, {"charge": "−2", "formation_energy_eV": {"HSE06": 13.98, "HISS": 15.38, "r²SCAN": 13.26}, "in_HSE06": {"net_spin_moment_mu_B": 0, "atoms": [{"atom": "Si159", "bonds_angstrom": {"N152": 1.663, "N160": 1.79, "C140": 1.951, "Si141": 2.482}, "bond_angles_degrees": [96.2, 102.2, 105.0, 108.4, 116.4, 126.1], "iao_charge": 0.98, "iao_charge_in_the_clean_stack": 1.49}, {"atom": "Si174", "bonds_angstrom": {"N152": 1.653, "O194": 1.667, "O214": 1.706, "C158": 1.899}, "bond_angles_degrees": [100.2, 104.4, 106.8, 110.7, 112.2, 122.3], "iao_charge": 1.51, "iao_charge_in_the_clean_stack": 1.66}, {"atom": "Si141", "bonds_angstrom": {"C120": 1.923, "C142": 2.022, "C132": 2.064, "Si159": 2.482}, "bond_angles_degrees": [96.2, 96.3, 99.0, 100.6, 104.2, 153.4], "iao_charge": 0.59, "iao_charge_in_the_clean_stack": 1.18}, {"atom": "N152", "bonds_angstrom": {"Si174": 1.653, "Si159": 1.663}, "bond_angles_degrees": [126.6], "iao_charge": -1.17, "iao_charge_in_the_clean_stack": -1.08}, {"atom": "Si151", "bonds_angstrom": {"O243": 1.661, "C138": 1.893, "C158": 1.924}, "bond_angles_degrees": [104.7, 105.0, 111.1], "iao_charge": 0.81, "iao_charge_in_the_clean_stack": 1.38}], "distances_across_the_defect_angstrom": {"Si159–Si174": 2.96}, "new_bonds_angstrom": {"Si141–Si159": 2.48, "N152–Si174": 1.65}, "broken_bonds_angstrom": {"Si141–N152": 3.71, "Si151–N152": 3.07}, "largest_move_of_a_host_atom_angstrom": {"within 5 Å": 2.42, "beyond": 0.13}, "localised_orbitals": [{"eV": 1.06, "spin": "both", "filling": 1.0, "share_on_the_near_atoms": 0.85, "largest_shares": {"N152": 0.58}}, {"eV": 1.26, "spin": "both", "filling": 1.0, "share_on_the_near_atoms": 0.76, "largest_shares": {"N152": 0.5, "C140": 0.09}}, {"eV": 2.89, "spin": "both", "filling": 1.0, "share_on_the_near_atoms": 0.49, "largest_shares": {"Si151": 0.22, "Si159": 0.14, "Si141": 0.14, "C142": 0.06}}], "included_correction_for_periodic_images_eV": 0.24, "near_atoms_angstrom": {"N152": [-0.4, 0.06, -0.02], "Si174": [0.17, -1.49, 0.09], "Si159": [-0.85, 0.85, -1.41], "O214": [1.82, -1.87, -0.08], "O194": [-0.13, -2.12, 1.61], "C140": [0.23, 0.05, -2.82], "C158": [-0.7, -2.49, -1.27], "N160": [-0.6, 2.62, -1.43], "O230": [1.49, 2.85, 0.32], "Si151": [-2.46, -1.74, -1.42], "Si139": [0.16, -1.82, -2.79], "N146": [3.05, -0.01, -1.54], "Si133": [1.99, 0.67, -2.77], "O224": [-1.9, 2.26, 1.85], "O234": [0.42, 2.06, 2.81], "Si145": [2.84, -1.73, -1.35], "Si147": [0.97, 3.27, -1.21], "O243": [-3.24, -2.2, -0.03], "Si141": [-3.03, 0.62, -2.58], "C120": [-2.44, 0.02, -4.31], "C142": [-3.36, 2.59, -2.82], "C138": [-3.44, -2.56, -2.81], "C132": [-5.01, 0.04, -2.7]}}, "change of HSE06's formation energy in a cell of twice the area, eV": -0.01, "higher_forms_without_the_electronic_search": {"HSE06": [{"eV_higher": 0.22, "net_spin_moment_mu_B": 0}], "r²SCAN": [{"eV_higher": 0.14, "net_spin_moment_mu_B": 0}]}}], "to_add_to_HSE06's_formation_energies_eV": {"with O from amorphous SiO₂ that is in equilibrium with the element Si": -4.29}, "agreement_of_the_functionals": {"formation_energies_of_one_sign": "5 of 5"}, "run_times": ["r²SCAN relaxation in our DFT code, 23 runs (250 to 251 atoms): 35 to 652 s each on 16 vCPUs (AMD EPYC, AMD EPYC 9755, Intel Xeon, Intel Xeon 6975P-C, Intel Xeon Platinum 8488C).", "search of the defect's forms with the learned potential PET-MAD, 2 runs (250 atoms): 288 to 343 s each on 16 vCPUs (AMD EPYC).", "r²SCAN single point with a search for lower states in our DFT code, 6 runs (250 to 251 atoms): 76 to 187 s each on 16 vCPUs (AMD EPYC).", "r²SCAN rough single points on the proposed forms in our DFT code, 4 runs (250 atoms): 19 to 197 s each on 16 vCPUs (AMD EPYC, Intel Xeon).", "relaxations with a learned potential, and not DFT, 8 runs (250 atoms): 4 to 15 s each on one shared H100.", "HSE06 relaxation in our DFT code, 7 runs (250 to 251 atoms): 152 to 508 s each on 16 vCPUs (AMD EPYC, Intel Xeon).", "HSE06 single point with a search for lower states in our DFT code (251 atoms): 25 s on one H200.", "HSE06 relaxation in our DFT code, 6 runs (250 to 501 atoms): 22 to 52 s each on one H100.", "HSE06 single point with a search for lower states in our DFT code, 10 runs (250 atoms): 28 to 66 s each on one H100.", "HISS single point with a search for lower states in our DFT code, 5 runs (250 atoms): 41 to 50 s each on one H100.", "HISS single point with a search for lower states in our DFT code (251 atoms): 45 s on one H200.", "TASK single point with a search for lower states in our DFT code, 5 runs (250 atoms): 11 to 23 s each on one H100.", "TASK single point with a search for lower states in our DFT code (251 atoms): 71 s on 16 vCPUs (AMD EPYC).", "r²SCAN relaxation in our DFT code (251 atoms): 10 s on one H100.", "HSE06 relaxation in our DFT code (502 atoms): 31 s on one H200."]}